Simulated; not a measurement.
{"series": "A radical breaks one of a surface atom's bonds (the etchant: H; the surface: amorphous SiO₂ with 4.1 F per nm²; the site: 1; the atom's end groups at first: F; the atom that the radical attacks: the reacting one; the kind of bond: one to the solid; the earlier steps' gas: HF)", "what_changes": "the number of earlier steps on that atom", "about": "These values are gathered from the members' own records, and the series may have further members that aren't given here. A pair of members is compared in the methods that have both. The methods disagree on it if two put it in opposite orders, each by more than any stated margin, and it's otherwise too close to tell if one is within that margin. Signs are counted likewise. A percentage is null where the mean size is within the margin. Agreement between methods doesn't show that they're right.", "quantities": [{"quantity": "the barrier from the lowest earlier minimum on the surface to the saddle, in eV", "methods_and_checks": ["Plane-wave PAW DFT on slabs in the DFT code, with no zero-point terms. A learned potential proposed the structures, r²SCAN+rVV10 converged them, and any other method is a single point on those. For five abstractions of H from silanes and germane by H or Br atoms in the gas, whose measured activation energies are 0.03 to 0.22 eV, r²SCAN+rVV10 and HSE06-D3(BJ) gave no barrier, and CCSD(T) on r²SCAN+rVV10's paths was 67% too low, so all missed our mark. The highest step of one atom's removal didn't predict the measured activation energies of eight whole etches of Si and SiO₂, and missed our mark. Three of those, all by halogens or their atoms, had a stage for which no path to a stable product was found, and the other five were off by 0.8 eV on average (about 80%). RPBE has no dispersion term, so can put a state that dispersion binds, as it does a large adsorbed molecule, far too high. The methods' agreement is therefore also counted without it. A value “on a cluster” is a hybrid's on the slab, corrected to the named method on a cluster that is cut from it, and so isn't independent of that hybrid's."], "members": [{"member": "0, (*O)₃SiF, bond to *O (a back bond)", "note": "Its own record lists a doubt.", "r²SCAN+rVV10": 2.32, "CCSD(T) on a cluster": 2.98, "HSE06-D3(BJ)": 2.6, "rev-vdW-DF2": 1.93, "RPBE": 1.81, "ωB97M-V on a cluster": 2.72}, {"member": "2, (*O)SiF₃, bond to *O (a back bond)", "note": "Its own record lists a doubt.", "r²SCAN+rVV10": 1.94, "CCSD(T) on a cluster": 2.2, "HSE06-D3(BJ)": 2.09, "rev-vdW-DF2": 1.72, "RPBE": 1.82, "ωB97M-V": 2.01}], "agreement": {"margin": 0.03, "all methods but CCSD(T) on a cluster and RPBE and ωB97M-V on a cluster": {"on_each_member's_sign": {"agree": 2, "disagree": 0}, "on_each_pair's_order": {"agree": 1, "disagree": 0}}, "all methods": {"on_each_member's_sign": {"agree": 2, "disagree": 0}, "on_each_pair's_order": {"agree": 0, "disagree": 0, "too_close_to_tell": 1}}, "HSE06-D3(BJ) against r²SCAN+rVV10": {"on_each_member's_sign": {"agree": 2, "disagree": 0}, "on_each_pair's_order": {"agree": 1, "disagree": 0}, "mean_difference": 0.215, "mean_absolute_difference_as_percent_of_the_mean_size": 10.1, "mean_absolute_difference_in_changes_between_members_as_percent_of_their_mean_size": 34.2}, "rev-vdW-DF2 against r²SCAN+rVV10": {"on_each_member's_sign": {"agree": 2, "disagree": 0}, "on_each_pair's_order": {"agree": 1, "disagree": 0}, "mean_difference": -0.305, "mean_absolute_difference_as_percent_of_the_mean_size": 14.3, "mean_absolute_difference_in_changes_between_members_as_percent_of_their_mean_size": 44.7}, "CCSD(T) on a cluster against r²SCAN+rVV10": {"on_each_member's_sign": {"agree": 2, "disagree": 0}, "on_each_pair's_order": {"agree": 1, "disagree": 0}, "mean_difference": 0.46, "mean_absolute_difference_as_percent_of_the_mean_size": 21.6, "mean_absolute_difference_in_changes_between_members_as_percent_of_their_mean_size": 105.3}, "RPBE against r²SCAN+rVV10": {"on_each_member's_sign": {"agree": 2, "disagree": 0}, "on_each_pair's_order": {"agree": 0, "disagree": 0, "too_close_to_tell": 1}, "mean_difference": -0.315, "mean_absolute_difference_as_percent_of_the_mean_size": 14.8, "mean_absolute_difference_in_changes_between_members_as_percent_of_their_mean_size": 102.6}}}, {"quantity": "the largest rise on the whole way from the reactants to the products, any desorption included, in eV", "methods_and_checks": ["Plane-wave PAW DFT on slabs in the DFT code, with no zero-point terms. A learned potential proposed the structures, r²SCAN+rVV10 converged them, and any other method is a single point on those. For five abstractions of H from silanes and germane by H or Br atoms in the gas, whose measured activation energies are 0.03 to 0.22 eV, r²SCAN+rVV10 and HSE06-D3(BJ) gave no barrier, and CCSD(T) on r²SCAN+rVV10's paths was 67% too low, so all missed our mark. The highest step of one atom's removal didn't predict the measured activation energies of eight whole etches of Si and SiO₂, and missed our mark. Three of those, all by halogens or their atoms, had a stage for which no path to a stable product was found, and the other five were off by 0.8 eV on average (about 80%). RPBE has no dispersion term, so can put a state that dispersion binds, as it does a large adsorbed molecule, far too high. The methods' agreement is therefore also counted without it. A value “on a cluster” is a hybrid's on the slab, corrected to the named method on a cluster that is cut from it, and so isn't independent of that hybrid's."], "members": [{"member": "0, (*O)₃SiF, bond to *O (a back bond)", "note": "Its own record lists a doubt.", "r²SCAN+rVV10": 2.32, "CCSD(T) on a cluster": 2.98, "HSE06-D3(BJ)": 2.6, "rev-vdW-DF2": 1.93, "RPBE": 1.99, "ωB97M-V on a cluster": 2.74}, {"member": "2, (*O)SiF₃, bond to *O (a back bond)", "note": "Its own record lists a doubt.", "r²SCAN+rVV10": 2.31, "CCSD(T) on a cluster": 2.37, "HSE06-D3(BJ)": 2.31, "rev-vdW-DF2": 2.03, "RPBE": 1.87, "ωB97M-V": 2.27}], "agreement": {"margin": 0.03, "all methods but CCSD(T) on a cluster and RPBE and ωB97M-V on a cluster": {"on_each_member's_sign": {"agree": 2, "disagree": 0}, "on_each_pair's_order": {"agree": 0, "disagree": 1}}, "all methods": {"on_each_member's_sign": {"agree": 2, "disagree": 0}, "on_each_pair's_order": {"agree": 0, "disagree": 1}}, "HSE06-D3(BJ) against r²SCAN+rVV10": {"on_each_member's_sign": {"agree": 2, "disagree": 0}, "on_each_pair's_order": {"agree": 0, "disagree": 0, "too_close_to_tell": 1}, "mean_difference": 0.14, "mean_absolute_difference_as_percent_of_the_mean_size": 6.0, "mean_absolute_difference_in_changes_between_members_as_percent_of_their_mean_size": null}, "rev-vdW-DF2 against r²SCAN+rVV10": {"on_each_member's_sign": {"agree": 2, "disagree": 0}, "on_each_pair's_order": {"agree": 0, "disagree": 0, "too_close_to_tell": 1}, "mean_difference": -0.335, "mean_absolute_difference_as_percent_of_the_mean_size": 14.5, "mean_absolute_difference_in_changes_between_members_as_percent_of_their_mean_size": null}, "CCSD(T) on a cluster against r²SCAN+rVV10": {"on_each_member's_sign": {"agree": 2, "disagree": 0}, "on_each_pair's_order": {"agree": 0, "disagree": 0, "too_close_to_tell": 1}, "mean_difference": 0.36, "mean_absolute_difference_as_percent_of_the_mean_size": 15.6, "mean_absolute_difference_in_changes_between_members_as_percent_of_their_mean_size": null}, "RPBE against r²SCAN+rVV10": {"on_each_member's_sign": {"agree": 2, "disagree": 0}, "on_each_pair's_order": {"agree": 0, "disagree": 0, "too_close_to_tell": 1}, "mean_difference": -0.385, "mean_absolute_difference_as_percent_of_the_mean_size": 16.6, "mean_absolute_difference_in_changes_between_members_as_percent_of_their_mean_size": null}}}, {"quantity": "the saddle's energy from the gas, in eV", "methods_and_checks": ["Plane-wave PAW DFT on slabs in the DFT code, with no zero-point terms. A learned potential proposed the structures, r²SCAN+rVV10 converged them, and any other method is a single point on those. For five abstractions of H from silanes and germane by H or Br atoms in the gas, whose measured activation energies are 0.03 to 0.22 eV, r²SCAN+rVV10 and HSE06-D3(BJ) gave no barrier, and CCSD(T) on r²SCAN+rVV10's paths was 67% too low, so all missed our mark. The highest step of one atom's removal didn't predict the measured activation energies of eight whole etches of Si and SiO₂, and missed our mark. Three of those, all by halogens or their atoms, had a stage for which no path to a stable product was found, and the other five were off by 0.8 eV on average (about 80%). RPBE has no dispersion term, so can put a state that dispersion binds, as it does a large adsorbed molecule, far too high. The methods' agreement is therefore also counted without it. A value “on a cluster” is a hybrid's on the slab, corrected to the named method on a cluster that is cut from it, and so isn't independent of that hybrid's."], "members": [{"member": "0, (*O)₃SiF, bond to *O (a back bond)", "note": "Its own record lists a doubt.", "r²SCAN+rVV10": 2.21, "CCSD(T) on a cluster": 2.96, "HSE06-D3(BJ)": 2.57, "rev-vdW-DF2": 1.85, "RPBE": 1.99, "ωB97M-V on a cluster": 2.74}, {"member": "2, (*O)SiF₃, bond to *O (a back bond)", "note": "Its own record lists a doubt.", "r²SCAN+rVV10": 1.85, "CCSD(T) on a cluster": 2.21, "HSE06-D3(BJ)": 2.03, "rev-vdW-DF2": 1.63, "RPBE": 1.87, "ωB97M-V": 2.03}], "agreement": {"margin": 0.03, "all methods but CCSD(T) on a cluster and RPBE and ωB97M-V on a cluster": {"on_each_member's_sign": {"agree": 2, "disagree": 0}, "on_each_pair's_order": {"agree": 1, "disagree": 0}}, "all methods": {"on_each_member's_sign": {"agree": 2, "disagree": 0}, "on_each_pair's_order": {"agree": 1, "disagree": 0}}, "HSE06-D3(BJ) against r²SCAN+rVV10": {"on_each_member's_sign": {"agree": 2, "disagree": 0}, "on_each_pair's_order": {"agree": 1, "disagree": 0}, "mean_difference": 0.27, "mean_absolute_difference_as_percent_of_the_mean_size": 13.3, "mean_absolute_difference_in_changes_between_members_as_percent_of_their_mean_size": 50.0}, "rev-vdW-DF2 against r²SCAN+rVV10": {"on_each_member's_sign": {"agree": 2, "disagree": 0}, "on_each_pair's_order": {"agree": 1, "disagree": 0}, "mean_difference": -0.29, "mean_absolute_difference_as_percent_of_the_mean_size": 14.3, "mean_absolute_difference_in_changes_between_members_as_percent_of_their_mean_size": 38.9}, "CCSD(T) on a cluster against r²SCAN+rVV10": {"on_each_member's_sign": {"agree": 2, "disagree": 0}, "on_each_pair's_order": {"agree": 1, "disagree": 0}, "mean_difference": 0.555, "mean_absolute_difference_as_percent_of_the_mean_size": 27.3, "mean_absolute_difference_in_changes_between_members_as_percent_of_their_mean_size": 108.3}, "RPBE against r²SCAN+rVV10": {"on_each_member's_sign": {"agree": 2, "disagree": 0}, "on_each_pair's_order": {"agree": 1, "disagree": 0}, "mean_difference": -0.1, "mean_absolute_difference_as_percent_of_the_mean_size": 5.9, "mean_absolute_difference_in_changes_between_members_as_percent_of_their_mean_size": 66.7}}}, {"quantity": "the adsorption energy, in eV", "methods_and_checks": ["Plane-wave PAW DFT on slabs in the DFT code, with no zero-point terms. A learned potential proposed the structures, r²SCAN+rVV10 converged them, and any other method is a single point on those. For five abstractions of H from silanes and germane by H or Br atoms in the gas, whose measured activation energies are 0.03 to 0.22 eV, r²SCAN+rVV10 and HSE06-D3(BJ) gave no barrier, and CCSD(T) on r²SCAN+rVV10's paths was 67% too low, so all missed our mark. The highest step of one atom's removal didn't predict the measured activation energies of eight whole etches of Si and SiO₂, and missed our mark. Three of those, all by halogens or their atoms, had a stage for which no path to a stable product was found, and the other five were off by 0.8 eV on average (about 80%). RPBE has no dispersion term, so can put a state that dispersion binds, as it does a large adsorbed molecule, far too high. The methods' agreement is therefore also counted without it. A value “on a cluster” is a hybrid's on the slab, corrected to the named method on a cluster that is cut from it, and so isn't independent of that hybrid's."], "members": [{"member": "0, (*O)₃SiF, bond to *O (a back bond)", "note": "Its own record lists a doubt.", "r²SCAN+rVV10": -0.11, "CCSD(T) on a cluster": -0.02, "HSE06-D3(BJ)": -0.03, "rev-vdW-DF2": -0.09, "RPBE": 0.18, "ωB97M-V on a cluster": 0.03}, {"member": "2, (*O)SiF₃, bond to *O (a back bond)", "note": "Its own record lists a doubt.", "r²SCAN+rVV10": -0.09, "CCSD(T) on a cluster": 0.01, "HSE06-D3(BJ)": -0.04, "rev-vdW-DF2": -0.08, "RPBE": 0.11, "ωB97M-V": 0.02}], "agreement": {"margin": 0.03, "all methods but CCSD(T) on a cluster and RPBE and ωB97M-V on a cluster": {"on_each_member's_sign": {"agree": 0, "disagree": 0, "too_close_to_tell": 2}, "on_each_pair's_order": {"agree": 0, "disagree": 0, "too_close_to_tell": 1}}, "all methods": {"on_each_member's_sign": {"agree": 0, "disagree": 2}, "on_each_pair's_order": {"agree": 0, "disagree": 0, "too_close_to_tell": 1}}, "HSE06-D3(BJ) against r²SCAN+rVV10": {"on_each_member's_sign": {"agree": 1, "disagree": 0, "too_close_to_tell": 1}, "on_each_pair's_order": {"agree": 0, "disagree": 0, "too_close_to_tell": 1}, "mean_difference": 0.065, "mean_absolute_difference_as_percent_of_the_mean_size": 65.0, "mean_absolute_difference_in_changes_between_members_as_percent_of_their_mean_size": null}, "rev-vdW-DF2 against r²SCAN+rVV10": {"on_each_member's_sign": {"agree": 2, "disagree": 0}, "on_each_pair's_order": {"agree": 0, "disagree": 0, "too_close_to_tell": 1}, "mean_difference": 0.015, "mean_absolute_difference_as_percent_of_the_mean_size": 15.0, "mean_absolute_difference_in_changes_between_members_as_percent_of_their_mean_size": null}, "CCSD(T) on a cluster against r²SCAN+rVV10": {"on_each_member's_sign": {"agree": 0, "disagree": 0, "too_close_to_tell": 2}, "on_each_pair's_order": {"agree": 0, "disagree": 0, "too_close_to_tell": 1}, "mean_difference": 0.095, "mean_absolute_difference_as_percent_of_the_mean_size": 95.0, "mean_absolute_difference_in_changes_between_members_as_percent_of_their_mean_size": null}, "RPBE against r²SCAN+rVV10": {"on_each_member's_sign": {"agree": 0, "disagree": 2}, "on_each_pair's_order": {"agree": 0, "disagree": 0, "too_close_to_tell": 1}, "mean_difference": 0.245, "mean_absolute_difference_as_percent_of_the_mean_size": 245.0, "mean_absolute_difference_in_changes_between_members_as_percent_of_their_mean_size": null}}}, {"quantity": "the reaction energy, in eV", "methods_and_checks": ["Plane-wave PAW DFT on slabs in the DFT code, with no zero-point terms. A learned potential proposed the structures, r²SCAN+rVV10 converged them, and any other method is a single point on those. For five abstractions of H from silanes and germane by H or Br atoms in the gas, whose measured activation energies are 0.03 to 0.22 eV, r²SCAN+rVV10 and HSE06-D3(BJ) gave no barrier, and CCSD(T) on r²SCAN+rVV10's paths was 67% too low, so all missed our mark. The highest step of one atom's removal didn't predict the measured activation energies of eight whole etches of Si and SiO₂, and missed our mark. Three of those, all by halogens or their atoms, had a stage for which no path to a stable product was found, and the other five were off by 0.8 eV on average (about 80%). RPBE has no dispersion term, so can put a state that dispersion binds, as it does a large adsorbed molecule, far too high. The methods' agreement is therefore also counted without it. A value “on a cluster” is a hybrid's on the slab, corrected to the named method on a cluster that is cut from it, and so isn't independent of that hybrid's."], "members": [{"member": "0, (*O)₃SiF, bond to *O (a back bond)", "note": "Its own record lists a doubt.", "r²SCAN+rVV10": 0.98, "CCSD(T) on a cluster": 1.13, "HSE06-D3(BJ)": 0.99, "rev-vdW-DF2": 0.81, "RPBE": 0.51, "ωB97M-V on a cluster": 1.04}, {"member": "2, (*O)SiF₃, bond to *O (a back bond)", "note": "Its own record lists a doubt.", "r²SCAN+rVV10": 2.22, "CCSD(T) on a cluster": 2.37, "HSE06-D3(BJ)": 2.26, "rev-vdW-DF2": 1.93, "RPBE": 1.18, "ωB97M-V": 2.27}], "agreement": {"margin": 0.03, "all methods but CCSD(T) on a cluster and RPBE and ωB97M-V on a cluster": {"on_each_member's_sign": {"agree": 2, "disagree": 0}, "on_each_pair's_order": {"agree": 1, "disagree": 0}}, "all methods": {"on_each_member's_sign": {"agree": 2, "disagree": 0}, "on_each_pair's_order": {"agree": 1, "disagree": 0}}, "HSE06-D3(BJ) against r²SCAN+rVV10": {"on_each_member's_sign": {"agree": 2, "disagree": 0}, "on_each_pair's_order": {"agree": 1, "disagree": 0}, "mean_difference": 0.025, "mean_absolute_difference_as_percent_of_the_mean_size": 1.6, "mean_absolute_difference_in_changes_between_members_as_percent_of_their_mean_size": 2.4}, "rev-vdW-DF2 against r²SCAN+rVV10": {"on_each_member's_sign": {"agree": 2, "disagree": 0}, "on_each_pair's_order": {"agree": 1, "disagree": 0}, "mean_difference": -0.23, "mean_absolute_difference_as_percent_of_the_mean_size": 14.4, "mean_absolute_difference_in_changes_between_members_as_percent_of_their_mean_size": 9.7}, "CCSD(T) on a cluster against r²SCAN+rVV10": {"on_each_member's_sign": {"agree": 2, "disagree": 0}, "on_each_pair's_order": {"agree": 1, "disagree": 0}, "mean_difference": 0.15, "mean_absolute_difference_as_percent_of_the_mean_size": 9.4, "mean_absolute_difference_in_changes_between_members_as_percent_of_their_mean_size": 0.0}, "RPBE against r²SCAN+rVV10": {"on_each_member's_sign": {"agree": 2, "disagree": 0}, "on_each_pair's_order": {"agree": 1, "disagree": 0}, "mean_difference": -0.755, "mean_absolute_difference_as_percent_of_the_mean_size": 47.2, "mean_absolute_difference_in_changes_between_members_as_percent_of_their_mean_size": 46.0}}}]}